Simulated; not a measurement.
{"formula": "C10H8Cl2CuN2", "space_group": "P-1", "property": "effective masses", "method": {"name": "r²SCAN+rVV10 without spin–orbit coupling or phonons, as the bare bands' conductivity masses, averaged over each edge's carriers at 300 K", "program": "The DFT code and BoltzTraP2 26.3.1"}, "notes": ["A carrier's mass is the harmonic mean over directions.", "The distance to the next band is the least at one k-point, among the states within 0.1 eV of the edge.", "A density-of-states mass is that of one band with both spins which would hold as many carriers.", "The moments are held in their order, which a real crystal may have lost at 300 K. Another order, even of nearly the same energy, can halve or double a heavy mass.", "Values are capped at 50 mₑ. A heavier mass is only rough, and the interpolation's noise can make it far too light.", "Coordinates of k are in the reciprocal axes of the conventional cell.", "The remaining notes are on the crystal's structure and ground state.", "r²SCAN binds monovalent Cu in halides too weakly against divalent Cu and the metal, by 0.3 to 0.5 eV for each Cu atom in our tests against measurement. So it makes the real CuCl, CuBr and CuI unstable, and halides with less Cu too stable.", "Without a U, the gap in r²SCAN+rVV10 of a compound with moments on an open d shell can be several times too narrow.", "r²SCAN+rVV10 can choose the wrong magnetic order, or give one to a crystal that really has none."], "caution": "Some of these results are doubtful; see the notes after them.", "values": {"electron_mass_mₑ": 11, "electron_masses_by_direction_mₑ": {"at 19° from the normal to the ac plane": 5.2, "at 12° from [1−11]": 15, "at 13° from [10−1]": "over 50"}, "electron_density_of_states_mass_mₑ": 7.4, "effective_density_of_conduction_states_at_300_K_per_cm3": 5.1e+20, "conduction_bottom_at": "zone-boundary point k = (0, 0.5, −0.5)", "distance_to_the_next_conduction_band_of_its_spin_eV": 0.0, "distance_to_the_conduction_bottom_of_the_other_spin_eV": 0.51, "hole_mass_mₑ": 4.7, "hole_masses_by_direction_mₑ": {"at 5° from [111]": 2.2, "at 12° from [1−11]": 5.9, "at 15° from [10−1]": "over 50"}, "hole_density_of_states_mass_mₑ": 4.0, "effective_density_of_valence_states_at_300_K_per_cm3": 2e+20, "valence_top_at": "zone-boundary point k = (0, 0, 0.5)", "distance_to_the_next_valence_band_of_its_spin_eV": 0.01, "distance_to_the_valence_top_of_the_other_spin_eV": 0.26}, "structure": {"cell": {"a": 7.118, "b": 8.931, "c": 9.167, "alpha": 114.56, "beta": 104.99, "gamma": 97.96}, "sites": [["N", "2i", 0.0671, 0.1787, 0.3406], ["N", "2i", 0.3623, 0.3199, 0.6359], ["H", "2i", 0.1322, 0.3082, 0.9633], ["H", "2i", 0.1281, 0.8047, 0.3231], ["H", "2i", 0.137, 0.788, 0.8385], ["H", "2i", 0.2795, 0.1041, 0.0441], ["H", "2i", 0.2883, 0.6089, -0.0008], ["H", "2i", 0.3258, 0.9148, 0.5716], ["H", "2i", 0.411, 0.9308, 0.143], ["H", "2i", 0.4468, 0.4588, 0.1566], ["Cu", "2i", 0.2251, 0.4266, 0.4987], ["C", "2i", 0.0826, 0.8833, 0.8095], ["C", "2i", 0.0683, 0.8918, 0.2829], ["C", "2i", 0.0804, 0.1716, 0.8762], ["C", "2i", 0.1395, 0.0682, 0.3887], ["C", "2i", 0.1601, 0.0577, 0.9218], ["C", "2i", 0.2987, 0.1472, 0.5573], ["C", "2i", 0.3792, 0.0536, 0.6338], ["C", "2i", 0.4057, 0.6813, 0.1249], ["C", "2i", 0.4722, 0.8589, 0.2047], ["C", "2i", 0.4925, 0.5969, 0.2099], ["Cl", "2i", 0.055, 0.52, 0.3215], ["Cl", "2i", 0.4501, 0.6888, 0.672]], "relaxed_in": "r²SCAN+rVV10", "starting_structure": "a measured one from the Crystallography Open Database"}, "ground_state": {"method": "r²SCAN+rVV10", "program": "dft", "energy_above_hull_meV_per_atom": 247, "magnetic_order": "ferromagnetic", "kind_of_order_is_decided_in_this_method": false}, "notes_on_the_results": {"notes": ["Electrons, whose edge lies at the zone-boundary point k = (0, 0.5, −0.5): 5.24 mₑ at 19° from the normal to the ac plane, 14.6 at 12° from [1−11] and 99 at 13° from [10−1], with a harmonic mean of 11.1. Their density-of-states mass, that of one band with both spins which would hold as many carriers as all their valleys do, is 7.43 mₑ. At the edge's own wavevector, the next band of its spin lies 0.05 eV higher. Among the states within 0.1 eV of the edge, that vertical distance falls to zero. The other spin's edge lies about 0.51 eV higher.", "Holes, whose edge lies at the zone-boundary point k = (0, 0, 0.5): 2.19 mₑ at 5° from [111], 5.94 at 12° from [1−11] and 98 at 15° from [10−1], with a harmonic mean of 4.72. Their density-of-states mass, that of one band with both spins which would hold as many carriers as all their valleys do, is 4.01 mₑ. At the edge's own wavevector, the next band of its spin lies 0.06 eV lower. Among the states within 0.1 eV of the edge, that vertical distance falls to about 0.01 eV. The other spin's edge lies about 0.26 eV lower.", "HSE06 puts the conduction bottom at zone-boundary point k = (0, 0, 0.5), so the electrons' masses may differ from these.", "The gap of these bands, 1.45 eV, is well under HSE06's, 3.27, but HSE06 can overstate the gaps of such compounds, so either may be the nearer.", "The remaining notes are on the crystal's structure and ground state.", "The magnetic order is undecided, since the lowest states are too close to rank with confidence.", "The gap depends on the order: in r²SCAN+rVV10 and on the same k-points, another state, with opposed spins and no net moment, has a gap that is 0.12 eV wider."], "on_the_method": {"known_error": "We have no test on magnets or on crystals of molecules or on bands as narrow as its electrons' and holes', whose masses depend strongly on the functional, and whose real carriers often hop as small polarons."}}, "run_times": {"this_property": ["r²SCAN+rVV10 single point with band energies, 4 runs (46 atoms, 96 k-points, spin-polarised): from 43 s (bands at 62 k-points) to 89 s (bands at 320 k-points) on 16 vCPUs (AMD EPYC), summing to 4.7 min.", "BoltzTraP2, band interpolation and Boltzmann transport (46 atoms, 6 bands, 316 irreducible k-points): 3 s on 4 vCPUs (AMD EPYC).", "Together these used 75 vCPU-minutes."]}}